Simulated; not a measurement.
{"formula": "Sc7Hf2", "space_group": "P-31m", "property": "orbital make-up of the electronic states", "method": {"name": "r²SCAN, with Löwdin's projections of the states", "program": "our DFT code", "known_error": "In our tests on 61 crystals, our DFT code and VASP agreed within 0.05 eV on a centre and 1 point on a share nine times in ten, but another choice of orbitals often changes a share by 10 to 60% of itself, and typically moves a centre by 0.1 eV, or by 0.3 for an early metal's d and 0.7 for a metal's p."}, "notes": ["Our DFT code projects the states on free atoms' orbitals, made orthogonal by Löwdin's method, and our own script averages over energy, so counts and shares are approximate.", "A shell's centre is the mean energy of the middle 80% of its filled states, over all its element's atoms, and its marks are the means around their 10% and 90% points. Its count includes its share of the bonds, so a formally empty shell has one too.", "Energies are from the Fermi level, and states are counted down to −17 eV. A shell may have gaps between its marks, so its centre is a mean and needn't be a level. Weight in a distant band can pull a mark far out, and the centre too.", "Densities of states are of both spins, and are converged to about 5%, except beside narrow peaks and in dips. Those at the Fermi level are averaged over about 0.1 eV, so beside a steep edge they take in its tail.", "The rest of the states lies in shells that aren't named, such as most elements' outer s, or in no orbital, as between the atoms. Most metals' empty p shells aren't projected on, so their neighbours' counts and shares take in part of that weight.", "The d shell of Sc is wide enough to take in part of the neighbours' states, so its weight in the filled states and at the Fermi level can be too high.", "These states are calculated without spin–orbit coupling, which would split Hf 5d."], "caution": "The crystal's structure or ground state is in some doubt; see the notes after the results.", "structure": {"cell": {"a": 5.59, "c": 8.043}, "sites": [["Sc", "1a", 0, 0, 0], ["Sc", "6k", 0.3351, 0, 0.3228], ["Hf", "2c", "1/3", "2/3", 0]], "relaxed_in": "r²SCAN", "starting_structure": "a calculated one from the Alexandria database"}, "values": {"filled_shells": {"Sc 3d": {"electrons_per_atom": 1.8, "centre_eV": -0.96, "lower_mark_eV": -2.3, "upper_mark_eV": -0.2}, "Hf 5d": {"electrons_per_atom": 3.2, "centre_eV": -1.12, "lower_mark_eV": -2.4, "upper_mark_eV": -0.3}}, "states_at_the_fermi_level_per_eV_per_atom": 1.1, "mean_states_per_eV_per_atom_in_ranges_from_the_fermi_level": {"−1.5 to 0 eV": 1.19, "−0.3 to 0 eV": 1.26, "0 to 0.3 eV": 1.27, "0 to 1.5 eV": 1.49}, "shares_at_the_fermi_level_percent": {"Sc 3d": 63, "Hf 5d": 15, "the rest": 22}, "states_at_the_fermi_level_per_eV_per_atom_of_its_element": {"Sc 3d": 0.9, "Hf 5d": 0.75}}, "ground_state": {"method": "r²SCAN", "program": "our DFT code", "energy_above_hull_meV_per_atom": 89, "magnetic_order": "antiferromagnetic"}, "notes_on_the_results": {"notes": ["Within 1.5 eV of the Fermi level the density of states, per eV and atom and averaged over about 0.1 eV, is highest (1.81) at +0.95 eV. Within 1.5 eV of the Fermi level it is lowest (0.85) at the lower end of that range.", "The remaining notes are on the crystal's structure and ground state.", "DFT often gives a metal weak moments that the real one lacks, so this one's may not be real."]}, "run_times": {"this_property": ["Our DFT code, r²SCAN single point with density of states (9 atoms, 486 k-points, 1,568-point k-mesh for the density of states, spin-polarised): 7.8 min on 16 vCPUs (Intel Xeon)."]}}